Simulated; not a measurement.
{"material": "amorphous Si₆₇N₃₃ at 2.327 g/cm³", "family": "covalent amorphous films", "design": {"base": "Si", "second": "N", "second_percent": 33, "third": null, "third_percent": 0, "fourth": null, "fourth_percent": 0, "packing": 88}, "nominal_atomic_percent": {"N": 33.0, "Si": 67.0}, "method": "Learned potentials (NEPs) cooled 6 melts of about 100 atoms (starting temperature 3100 to 3600 K) at 5.5 to 95 K/ps, at the design's density. Of several coolings of each, the amorphous one of lowest energy was annealed by the learned potential PET-MAD. The amorphous ones were 6 from NEP89. r²SCAN+rVV10 then relaxed each glass's atoms at 0 K. Springs hindered gas molecules from forming while it was hot, and where there is Si they also hinder any O from bonding to C or H. The density is an input. So fast a quench leaves far more dangling bonds than a real film has, and the composition may really crystallise or unmix. VASP then calculated the cells in r²SCAN+rVV10 at one k-point, without spin. A cell counts as relaxed if no force is over 0.15 eV/Å. A learned potential proposes how the ions follow a strain or a field, and directions in which it slides are pinned. That can leave one cell's modulus a fifth too high. The moduli are Voigt's averages, an upper bound. Neighbours are counted within 0.4 Å of the sum of their covalent radii but not across four-membered rings, and their means are over the atoms other than hydrogen. The mean bond length averages each kind of bond's median, and leaves out bonds to hydrogen. The formation energy is from the elements' crystals and molecules, whose runs had their own cutoff and k-meshes, with no correction. The electrons' responses are plain r²SCAN's. The spectrum is of independent electrons on a finer mesh, with the empty bands raised by HSE06's shift. The index is at 633 nm, from ε∞ in a finite field, with that spectrum's dispersion. A defect's absorption can pull a cell's index below √ε∞.", "check_against_measurements": {"summary": "Against measurements on deposited films, at their measured densities, this method's mean error, and its root-mean-square error in a change, were: Young's modulus 15% high and 31% (9 cases, and 4 with no value); index 31% high and 76% (10 cases, and 7 with no value); dielectric constant κ 4% low and 23% (13 cases, and 1 with no value). Over amorphous materials of all sorts, they were 1% high and 2% for 50 bond lengths, and 1% high and 13% for 53 coordination numbers. The index did no better than predicting no change. No formation energy or thermal conductivity was compared.", "properties": {"Young's modulus": {"bar": "missed, with an error in a change of 31%, against a bar of 22% and 143% for predicting no change", "least_change_taken_as_resolved": "37%"}, "dielectric constant κ": {"bar": "missed, with an error in a change of 23%, against a bar of 15% and 40% for predicting no change", "least_change_taken_as_resolved": "27%"}, "mean bond length": {"bar": "missed, with an error in a change of 2.7% among films, against a bar of 2% and 22% for predicting no change", "least_change_taken_as_resolved": "4%"}, "mean coordination number": {"bar": "missed, with an error in a change of 13% (15% among films), against a bar of 10% and 69% for predicting no change", "least_change_taken_as_resolved": "17%"}}, "failed": {"refractive index": "an error in a change of 76%, against a bar of 3.5% and 18% for predicting no change"}}, "density_g_per_cm3": {"mean": 2.327, "standard_error": 0.0, "cells": 6}, "youngs_modulus_gpa": {"mean": 141.801, "standard_error": 1.89, "cells": 6}, "mean_coordination": {"mean": 3.58, "standard_error": 0.013, "cells": 6}, "mean_bond_length_angstrom": {"mean": 2.05, "standard_error": 0.004, "cells": 6}, "formation_energy_ev_per_atom": {"mean": -0.395, "standard_error": 0.013, "cells": 6}, "pressure_gpa": {"mean": -5.957, "standard_error": 0.6, "cells": 6}, "reuss_lower_bound_on_youngs_modulus_gpa": 139.521, "neighbours": {"N": {"Si": {"number": 2.995, "median_distance_angstrom": 1.77}}, "Si": {"N": {"number": 1.475, "median_distance_angstrom": 1.77}, "Si": {"number": 2.393, "median_distance_angstrom": 2.396}}}, "notes_on_the_results": {"remarks": ["Cell 1 gave no response to a field. Its gap in r²SCAN is under 0.25 eV, which is too narrow for a finite field.", "Cell 3 gave no response to a field. Its gap in r²SCAN is under 0.25 eV, which is too narrow for a finite field.", "Cell 4 gave no response to a field. Its Born charges missed their sum rule by over 0.1 e an atom, as a stalled run's can, and it is left out.", "The cells that count have small voids, as 2% of their volume lies over 2.5 Å from any atom.", "HSE06's highest filled and lowest empty levels at Γ, which may be a defect's, lie 0.17, 0.86, 0.26, 1.01 eV apart in the cells. It puts the six levels on each side of the gap 0.40 eV further apart, on average, than r²SCAN does."]}, "run_times": ["melt and quenches on learned NEPs in LAMMPS, and an anneal on PET-MAD-S 1.6, 6 runs (97 to 103 atoms): 5,443 to 5,944 s each on 4 vCPUs (AMD EPYC).", "r²SCAN+rVV10 relaxation in VASP, 6 runs (97 to 103 atoms): 236 to 1,333 s each on 16 vCPUs (AMD EPYC).", "r²SCAN response to a field in VASP, with no result, 2 runs: 71 to 148 s each on 16 vCPUs (AMD EPYC).", "r²SCAN+rVV10 elastic constants in VASP, 6 runs (97 to 103 atoms): 792 to 1,561 s each on 16 vCPUs (AMD EPYC, Intel Xeon).", "HSE06 levels in VASP, 4 runs (97 to 103 atoms): 103 to 167 s each on 16 vCPUs (AMD EPYC, Intel Xeon).", "r²SCAN optical spectrum in VASP, 4 runs (97 to 103 atoms): 357 to 921 s each on 16 vCPUs (AMD EPYC, Intel Xeon).", "r²SCAN response to a field in VASP, 2 runs (103 atoms): 1,175 to 6,737 s each on 16 vCPUs (AMD EPYC).", "r²SCAN+rVV10 force constants in VASP (103 atoms): 985 s on 16 vCPUs (AMD EPYC).", "a step, with no result: 8,145 s on 16 vCPUs (AMD EPYC)."]}